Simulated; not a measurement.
{"formula": "Fe3Rh4Ge", "space_group": "P4/mmm", "property": "magnetocrystalline anisotropy and orbital moments", "method": {"name": "r²SCAN with spin–orbit coupling, in the projected form, by second variation, summed by tetrahedra", "program": "dft", "known_error": "On 20 ferromagnetic metals in our tests, given their measured structures and orders, it had the measured easy direction for 16 and the anisotropy constant within a factor of two for 10, but another order can reverse its sign. r²SCAN has no unique form for spins that can tilt. On 60 random magnets with small cells, in the DFT code but with smearing, older PAW data and coarser k-meshes, the spin–orbit part in its multicollinear form, which we trust less, differed from the projected form's by a median of 21%, and had the other sign for 6. In the projected form, second variation came within 10% of self-consistent runs for 56 of the 58 of those that had both."}, "notes": ["These values belong to the calculated collinear order, which may well not be the real one, and another order would have others.", "Spin–orbit coupling is added to the collinear state by second variation. In r²SCAN the spin moments within atomic spheres are Fe1 −3.48, Fe2 3.33, Fe3 3.32, Rh 0.21 μB.", "The anisotropy is for 0 K, and includes the dipolar energy. We haven't tested the orbital moments against measurements.", "The remaining notes are on the crystal's structure and ground state.", "r²SCAN puts the magnetic metals Cr, Fe and Co too low in energy beside many of their compounds, so one that has been made can seem unstable, most of all where that element is among its competing phases.", "r²SCAN can give a metal moments that are too large, or that the real one lacks, and can choose the wrong order."], "caution": "The crystal's structure or ground state is in some doubt; see the notes after the results.", "structure": {"cell": {"a": 4.051, "c": 6.499}, "sites": [["Fe", "1a", 0, 0, 0], ["Fe", "1b", 0, 0, 0.5], ["Fe", "1c", 0.5, 0.5, 0], ["Rh", "4i", 0, 0.5, 0.2545], ["Ge", "1d", 0.5, 0.5, 0.5]], "relaxed_in": "r²SCAN", "starting_structure": "a calculated one from the Alexandria database"}, "values": {"anisotropy_constant_MJ_per_m3": -1.2, "anisotropy_energy_meV_per_magnetic_atom": -0.27, "easy_plane_at_right_angles_to": "c", "direction_is_clear_of_the_k_point_error": true, "field_that_turns_it_out_of_the_plane_T": 7.1, "spin_magnetisation_T": 0.42, "orbital_moments_μB": {"spins along c": {"Fe1": 0.058, "Fe2": 0.064, "Fe3": 0.053, "Rh": 0.014}, "spins along a": {"Fe1": 0.056, "Fe2": 0.051, "Fe3": 0.061, "Rh": 0.01}}}, "ground_state": {"method": "r²SCAN", "program": "dft", "energy_above_hull_meV_per_atom": 20, "magnetic_order": "ferrimagnetic", "kind_of_order_is_decided_in_this_method": false}, "notes_on_the_results": {"notes": ["In the calculated order, spins are opposed in all of the Fe1–Fe3 pairs at 2.86 Å and in all of the Fe1–Fe2 pairs at 3.25 Å. An element's sites are numbered as they come in the structure. The real crystal's pattern can be another.", "The spins lie in the plane at right angles to c. Along c they cost 0.265 meV per magnetic atom more, so K = −1.20 MJ/m³, to within about 0.03 from the k-points and how they are summed.", "In meV per magnetic atom, the energy along a less that along c is made of −0.279 from spin–orbit coupling in second variation with smearing, +0.005 from removing the smearing and +0.008 from the dipolar fields between the atoms (without a sample's shape). Half the change in each element's spin–orbit energy is Fe −0.022, Rh −0.255, Ge +0.001. That splits what two elements cause together equally between them, and would add up to the first part if second order were exact.", "Orbital moments are means over a site's atoms, projected on orthogonalised (Löwdin) atomic orbitals, in second variation, and positive where parallel to the atom's spin.", "As a magnet it has no easy axis, and so no magnetic hardness.", "The dipolar part is summed over the spin density of the run without spin–orbit coupling. It leaves out each atom's field on itself, taking an atom to be all the points that lie nearest to it.", "In its projected form, r²SCAN sees the spin density only along the direction that is being tested, so a tilt of the spins away from that direction has no exchange field.", "The finest k-mesh has 3,456 points. The directions' energies are summed on it by tetrahedra, which have no smearing but converge more slowly with the k-mesh. The density, the spin and orbital moments and the elements' shares have a Gaussian smearing of 0.1 eV. The PAW data and the cutoff, of 561 eV, are the defaults of the DFT code.", "The remaining notes are on the crystal's structure and ground state.", "The magnetic order is undecided, since the lowest states are too close to rank with confidence."]}, "run_times": {"this_property": ["r²SCAN single point (8 atoms, 432 k-points, spin-polarised): 22 s on 4 vCPUs (Intel Xeon).", "NumPy and SciPy, dipolar sum over the spin density: 3 s on 4 vCPUs (Intel Xeon).", "r²SCAN single point with force-theorem magnetic anisotropy, continued from the converged state (8 atoms, 432 k-points, 3,456-point k-mesh for the non-self-consistent bands, spin-polarised): 3.0 min on 4 vCPUs (Intel Xeon).", "Together these used 14 vCPU-minutes."]}}